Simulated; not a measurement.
{"formula": "La4Pt2In5", "space_group": "P2/m", "property": "Bader charges", "method": {"name": "r²SCAN, with Bader's analysis of the density", "program": "our DFT code", "known_error": "In our tests on over 100 crystals, our DFT code's and VASP's mean charges of an element differed by 0.01 e in the median, and by about 0.3 e at most, in perchlorates, where our DFT code's match a calculation with all the electrons."}, "notes": ["Sites are numbered by element in the order of the structure's list, and are given only where an element's atoms differ by 0.05 e or more.", "A Bader charge is not an oxidation state: in a salt it's usually smaller, and in an alloy it also counts how the atoms share the space.", "Our own script averages the atoms' charges, and gives any maximum of the density on a bond between two like atoms of a non-metal or metalloid to those atoms.", "Electrons between the atoms, as in an electride, count as an atom's unless the density has a maximum there.", "The values leave out spin–orbit coupling."], "values": {"mean_charges_e": {"La": 1.42, "Pt": -1.46, "In": -0.55}, "charges_of_unlike_sites_e": {"La1": 1.46, "La2": 1.38}, "mean_basin_volumes_Å3": {"La": 23.5, "Pt": 26.6, "In": 31.3}}, "structure": {"cell": {"a": 7.918, "b": 3.828, "c": 10.057, "beta": 94.46}, "sites": [["La", "2m", 0.2672, 0, 0.5539], ["La", "2m", 0.332, 0, 0.1412], ["Pt", "2n", 0.4286, 0.5, 0.3603], ["In", "1b", 0, 0.5, 0], ["In", "2n", 0.0477, 0.5, 0.3085], ["In", "2n", 0.3088, 0.5, 0.8437]], "relaxed_in": "r²SCAN", "starting_structure": "a calculated one from the Alexandria database"}, "ground_state": {"method": "r²SCAN", "program": "our DFT code", "energy_above_hull_meV_per_atom": 84, "magnetic_order": "none"}, "run_times": {"this_property": ["Our DFT code, r²SCAN single point with Bader charges (11 atoms, 280 k-points): 22 s on 16 vCPUs (Intel Xeon)."]}}